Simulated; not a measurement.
{"formula": "CdH3SI3", "space_group": "Pm", "property": "refractive index and optical absorption", "method": {"name": "r²SCAN+rVV10 by independent particles, moved to HSE06's gap, without excitons, local fields, phonons or spin–orbit coupling", "program": "dft", "known_error": "In our tests on 54 crystals with direct gaps over 1.2 eV, it missed the refractive index measured below the gap by 3% on average, while Abbe numbers were about a quarter too high, and absorption near the edge was often only half the measured."}, "notes": ["Local fields would lower the index and the absorption most for light polarised perpendicular to its chains. If p, d or f levels of I form a band edge, spin–orbit coupling mixes them, which can shrink the spread between polarisations.", "The onsets share the error of HSE06's gap. In our tests on 150 semiconductors to which it gave 1 to 4 eV, HSE06 missed the measured gap by 0.3 eV on average, and was up to about 1 eV too narrow in ionic ones.", "The remaining notes are on the crystal's structure and ground state.", "The gap in r²SCAN+rVV10 is typically 20 to 30% too narrow, by our tests.", "With spin–orbit coupling a gap in r²SCAN+rVV10 is usually too narrow, so it needn't be nearer the real one than the gap without."], "caution": "Some of these results are doubtful; see the notes after them.", "structure": {"cell": {"a": 6.894, "b": 4.644, "c": 7.221, "beta": 98.78}, "sites": [["Cd", "1a", 0, 0, 0], ["H", "1b", 0.4089, 0.5, 0.4607], ["H", "2c", 0.6018, 0.2883, 0.6526], ["S", "1b", 0.6079, 0.5, 0.5144], ["I", "1a", 0.1552, 0, 0.3692], ["I", "1a", 0.5859, 0, 0.9247], ["I", "1b", 0.0906, 0.5, 0.8022]], "relaxed_in": "r²SCAN+rVV10", "starting_structure": "a calculated one from the Alexandria database"}, "values": {"refractive_index_at_long_wavelengths": 2.0, "electronic_permittivity": 4.02, "refractive_index_at_589_nm": 2.09, "refractive_index_at_589_nm_by_polarisation": {"at 6° from a": 2.01, "along b": 2.1, "nearly perpendicular to the ab plane": 2.16}, "birefringence_at_long_wavelengths": 0.125, "birefringence_at_589_nm": 0.149, "abbe_number": 15, "onset_of_direct_absorption_at_1_per_μm_eV": 3.19, "onset_above_band_gap_eV": 0.06, "onset_of_direct_absorption_at_10_per_μm_eV": 4.37, "direct_absorption_at_589_nm_per_μm": 0, "efficiency_of_an_ideal_solar_cell_0.5_μm_thick_by_direct_absorption_percent": 2.8}, "ground_state": {"method": "r²SCAN+rVV10", "program": "dft", "energy_above_hull_meV_per_atom": 40, "magnetic_order": "none"}, "notes_on_the_results": {"notes": ["Every transition is moved up by 0.54 eV, which makes the least direct gap 3.14 eV, as in HSE06. That is also its band gap, to within 0.02 eV.", "The transition across r²SCAN+rVV10's least direct gap, at Γ, is allowed: its Kane energy 2|p|²/m is 3.61 eV, as a mean over polarisations. That is summed over the 2 transitions within about 0.03 eV of the lowest.", "Some polarisation reaches 1 per μm at 3.17 eV, and at 3.40 eV all of them do, a spread of 0.23 eV. The first polarisation lies along b and the last at 21° from a, 90° apart.", "Up to 10 eV, the mean ε₂, smoothed by 0.1 eV, has peaks of 6.6 at 5.6 eV and 5.2 at 7.3 eV.", "Sunlight (AM1.5G) offers 1.2 mA/cm² above the band gap of 3.13 eV, of which a film 500 nm thick on a mirror, with no reflection at its front, absorbs 1.1. With only the radiative loss of a perfect absorber with that gap, a film's efficiency would be 2.8%.", "Spin–orbit coupling, which is left out, narrows the least direct gap by 0.34 eV, and may move the onsets by as much. A solar cell's efficiency could be far from this one.", "The remaining notes are on the crystal's structure and ground state.", "The crystal's relaxation began in space group P1 with 8 atoms in the primitive cell, and ended within 0.03 Å of the higher symmetry of space group Pm."]}, "run_times": {"this_property": ["HSE06 single point with band energies (8 atoms, 48 k-points, bands at 4 k-points): 25 s on 16 vCPUs (Intel Xeon).", "r²SCAN+rVV10 single point with independent-particle optics (8 atoms, 72 k-points, 36-point k-mesh for the optics, 81 bands, k·p interpolation between the k-points): 91 s on 4 vCPUs (Intel Xeon).", "r²SCAN+rVV10 single point with independent-particle optics (8 atoms, 72 k-points, 1 k-point for the optics, 18 empty bands): 81 s on 4 vCPUs (Intel Xeon).", "Together these used 18 vCPU-minutes."]}}